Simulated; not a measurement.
{"formula": "GeO2", "space_group": "P3_121", "property": "relaxed structure and ground state", "method": {"name": "SCAN", "program": "VASP 6.6.1", "in_general": "The crystal is relaxed with density functional theory in VASP, a plane-wave PAW code, using SCAN, a meta-GGA functional, with spin. DFT starts from a learned potential's guess (PET-MAD or PET-OMat) where that lies near the starting structure, and from the starting structure too where the guess goes far. A few collinear magnetic orders are tried wherever a moment survives, and the relaxation keeps the starting symmetry unless such an order lowers it. All this is at 0 K, for perfectly ordered crystals, without zero-point energy, spin–orbit coupling, a Hubbard U or long-range dispersion forces. VASP gives the energies, forces and stresses, and our own optimiser moves the atoms and the cell, with the stress corrected for the finite cutoff."}, "values": {"volume_Å3_per_atom": 13.46, "density_g_per_cm3": 4.3, "formation_energy_eV_per_atom": -1.725, "band_gap_eV": 3.98, "least_direct_gap_eV": 4.03, "magnetic_order": "none"}, "structure": {"cell": {"a": 4.968, "c": 5.668}, "sites": [["Ge", "3a", 0.4496, 0, "1/3"], ["O", "6c", 0.0882, 0.6941, 0.421]], "relaxed_in": "SCAN", "starting_structure": "a measured one from the Crystallography Open Database", "before_relaxation": {"space_group": "P3_121", "cell": {"a": 4.989, "c": 5.653}, "sites": [["Ge", "3a", 0.4512, 0, "1/3"], ["O", "6c", 0.0952, 0.6978, 0.4238]]}}, "measured": ["Measured at 298 K: a = 4.989 Å and c = 5.653 Å (Lignie et al., Journal of Applied Crystallography, 2012; COD 2300365). The relaxed volume is 0.6% smaller. In the measured cell, the relaxed fractional coordinates put every atom within 0.04 Å of its measured place."], "notes_on_the_results": {"notes": ["Relaxed GeO₂: space group P3_121, 9 atoms in the primitive cell, 13.46 Å³ per atom, 4.30 g/cm³", "Neighbours: Ge has 4 O at 1.75 Å [GeO₄ tetrahedron, angles 106 to 114°]. O has 2 Ge at 1.75 Å (128° apart). The shortest Ge–Ge distance is 3.15 Å.", "Formation energy: −1.725 eV per atom, from Ge (space group Fd-3m) and O₂ molecules.", "Magnetism: no moments survive from a start with parallel spins.", "Band gap (SCAN): 3.98 eV, indirect, from K to Γ. The least direct gap is 4.03 eV, at Γ."]}, "run_times": {"this_calculation": ["VASP, SCAN single point, 2 runs (9 atoms): 3.5 min (4×4×4 k-mesh, spin-polarised, light settings) and 4.3 min (180 k-points) on 4 vCPUs.", "The learned potential PET-OMat, finite-difference Hessian to precondition DFT's relaxation (9 atoms): 10 s on 4 vCPUs (AMD EPYC).", "VASP, SCAN relaxation (9 atoms, 4×4×4 k-mesh, 3 steps): 3.4 min on 16 vCPUs (Intel Xeon).", "VASP, SCAN single point with band energies (9 atoms, 100 k-points, bands at 113 k-points): 9.6 min on 4 vCPUs (AMD EPYC).", "Together these used 2.1 vCPU-hours."]}}